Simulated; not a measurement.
{"formula": "AgSbO3", "space_group": "Fd-3m", "property": "relaxed structure and ground state", "method": {"name": "LAK", "program": "VASP 6.6.1", "in_general": "The crystal is relaxed with density functional theory in VASP, a plane-wave PAW code, using LAK, a meta-GGA functional, with spin. DFT starts from a learned potential's guess (PET-MAD or PET-OMat) where that lies near the starting structure, and from the starting structure too where the guess goes far. A few collinear magnetic orders are tried wherever a moment survives, and the relaxation keeps the starting symmetry unless such an order lowers it. All this is at 0 K, for perfectly ordered crystals, without zero-point energy, spin–orbit coupling, a Hubbard U or long-range dispersion forces. VASP gives the energies, forces and stresses, and our own optimiser moves the atoms and the cell, with the stress corrected for the finite cutoff."}, "values": {"volume_Å3_per_atom": 14.01, "density_g_per_cm3": 6.58, "formation_energy_eV_per_atom": -1.24, "band_gap_eV": 1.04, "least_direct_gap_eV": 1.04, "magnetic_order": "none"}, "structure": {"origin_choice": 2, "cell": {"a": 10.387}, "sites": [["Ag", "16c", 0, 0, 0], ["Sb", "16d", 0.5, 0.5, 0.5], ["O", "48f", 0.4263, 0.125, 0.125]], "relaxed_in": "LAK", "starting_structure": "a measured one from the Crystallography Open Database", "before_relaxation": {"space_group": "Fd-3m", "origin_choice": 2, "cell": {"a": 10.244}, "sites": [["Ag", "16c", 0, 0, 0], ["Sb", "16d", 0.5, 0.5, 0.5], ["O", "48f", 0.426, 0.125, 0.125]]}}, "measured": ["Measured at 298 K: a = 10.244 Å (Laurita et al., Inorganic Chemistry, 2013; COD 4336321). The relaxed volume is 4.2% larger. In the measured cell, the relaxed fractional coordinates put every atom within 0.01 Å of its measured place."], "notes_on_the_results": {"notes": ["Relaxed AgSbO₃: space group Fd-3m, 20 atoms in the primitive cell, 14.01 Å³ per atom, 6.58 g/cm³", "Neighbours: Ag has 6 O at 2.59 Å. Sb has 6 O at 1.99 Å [SbO₆ octahedron, angles 86 to 94°]. O has 2 Sb at 1.99 Å (135° apart) and 2 Ag at 2.59 Å. The shortest Ag–Ag distance is 3.67 Å, Ag–Sb 3.67 Å and Sb–Sb 3.67 Å.", "Formation energy: −1.240 eV per atom, from fcc Ag (space group Fm-3m), rhombohedral Sb (space group R-3m) and O₂ molecules.", "Magnetism: no moments. No lower state came from starting with parallel or opposed spins.", "Band gap (LAK): 1.04 eV, direct, at Γ. The valence bands are as high at L, to within 0.01 eV."]}, "run_times": {"this_calculation": ["VASP, LAK single point, 3 runs (20 atoms, 16 k-points, light settings): from 3.2 min to 7.5 min (spin-polarised) on 4 vCPUs (Intel Xeon), summing to 15 min.", "The learned potential PET-OMat, finite-difference Hessian to precondition DFT's relaxation, 2 runs (20 atoms): 7 to 9 s each on 4 vCPUs (AMD EPYC).", "VASP, LAK relaxation (20 atoms, 16 k-points, 3 steps): 12 min on 4 vCPUs (Intel Xeon).", "VASP, LAK relaxation (20 atoms, 4×4×4 k-mesh, 3 steps): 4.7 min on 16 vCPUs (Intel Xeon).", "VASP, LAK single point with band energies (20 atoms, 3×3×3 k-mesh, bands at 25 k-points): 16 min on 4 vCPUs (Intel Xeon).", "Together these used 4.1 vCPU-hours."]}}